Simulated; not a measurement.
{"material": "amorphous Y₂O₃", "defect": "Ga in place of Y", "method": "These results are calculated by density functional theory, in the hybrid HSE06 unless a key names another functional. The film is modelled by 6 periodic cells, with no surface, which were chosen from 12 for a low energy and a wide gap. First the learned potential PET-MAD-S 1.6 quenched them from the melt at about 600 K/ps, with springs to keep hot anions from pairing. r²SCAN then aged each by keeping whichever of over 100 local disturbances lowered it, and r²SCAN+rVV10 relaxed it to zero stress. Plain r²SCAN then relaxed its atoms once more. Each site is a random Y atom of a cell. The film only relaxes about the defect, and isn't melted or annealed with it, so an impurity that was there during growth may be bonded otherwise. Our plane-wave PAW DFT code relaxed each charge at fixed volume and spin, first in r²SCAN (500 eV) from distorted starts and from the neighbouring charges' structures, and then in HSE06 (450 eV) from the best of those, at the k-point (¼, ¼, ¼), with Γ too for the band edges. Spin–orbit coupling and zero-point motion are left out. Charged cells have Kumagai and Oba's correction, and vertical levels that of Gake et al., both in our own code, with the film's dielectric constants from perturbation theory in r²SCAN, at Γ in one to three of its cells.", "known_error": "In our tests, mostly on vacancies, H and main-group guests in oxides and nitrides, a site's thermodynamic level in HSE06 moved by 0.05 eV in VASP at the same structures (root mean square), by 0.2 in a cell four times as large, and by 0.2 with 60% more starts, which moved a mean of six sites by 0.1. Most hardly moved, and a few by 1 eV or more. Those starts moved HSE06's vertical levels by 0.4 eV, and formation energies in both HSE06 and r²SCAN by 0.2, apart from two sites in Si₃N₄. Where we compared them, HSE06's gaps of such cells lay from about 1.5 eV under measured ones (SiO₂ and AlN) to about 1 over (Nb₂O₅), so whether a level near an edge is in a real film's gap isn't settled.", "check_against_measurements": "In HSE06, eleven vertical levels in amorphous oxides were 0.9 eV from measured absorption, photoemission and detrapping energies (root mean square), which misses our bar of 0.6, though an absorption also has the attraction that these leave out. The error in a change was 1.2 eV, against 2.1 for predicting none. HSE06's thermodynamic levels in two silicate glasses failed against redox potentials in melts: under 80% of pairs were in order, and changes were worse than predicting none. A melt compensates each charge and these cells don't, and the errors follow the defect's charge, by about 1 eV for each unit.", "definitions": "A level is the Fermi level at which two relaxed charges are equal in energy, whatever barrier lies between them. A vertical level keeps the atoms of its first charge, and has no attraction between electron and hole. Each method's edges are its own highest filled and lowest empty levels of the same cell with nothing added. They can be tail states, and they and the film's own traps can lie on the miscoordinated atoms that a fast quench leaves. U is the level at which a charge gains an electron less that at which it loses one. It is given only at sites where every carrier is on or beside the defect, and the spin on the Ga changes in both steps with no bond between anions made or broken, so its mean needn't be the difference of the mean levels. A carrier counts as spread if under about half of it lies in a sphere of 15 atoms' volume. So small a cell can't hold a shallow, hydrogen-like state. A state with no unpaired electron is spin-restricted. Each method has its own state of each charge, which is the lowest that it found, except that one with a spread carrier has to be 0.7 eV lower to count, and one with a carrier trapped elsewhere 0.5 eV. Charges that weren't tried can be lower, as the film itself can trap further carriers. A bond is any contact within 0.45 Å of the covalent radii's sum that no third atom bridges at over 80°. Formation energies have the Fermi level at the method's own valence edge, and exchange atoms with α-Ga and hcp Y. They leave out what the glass itself gained, where undoing the defect shows a gain. If the Ga held all the change, its formal valence would be the charge plus 3. An atom's spin or share is that in its Voronoi cell.", "charges_tried": ["+1", "0", "−1", "−2"], "site": "3 of 6", "place_angstrom": [0.92, 3.1, 4.39], "bonds_of_the_Y_that_was_there_in_r2scan": "O at 2.18, O at 2.22, O at 2.27, O at 2.32, O at 2.44, O at 2.47 Å", "the_host_cells_atoms_by_number_of_bonds_in_r2scan": {"O": {"3": 8, "4": 50, "5": 5}, "Y": {"5": 8, "6": 29, "7": 5}}, "structure_before_relaxing_made_from_the_r2scan_host": {"lattice_angstrom": [[11.461, 0.265, 0.094], [0.265, 11.883, 0.125], [0.094, 0.125, 11.383]], "positions_angstrom": {"O1": [6.71, 1.31, 3.44], "O2": [4.58, 6.41, 10.09], "O3": [4.72, 5.18, 1.33], "O4": [3.62, 2.58, 8.12], "O5": [1.41, 2.02, 0.9], "O6": [9.84, 6.15, 3.15], "O7": [6.94, 0.76, 10.71], "O8": [3.59, 11.79, 5.67], "O9": [6.37, 10.37, 5.08], "O10": [2.15, 11.18, 8.25], "O11": [0.48, 10.54, 5.51], "O12": [2.15, 4.86, 11.24], "O13": [4.15, 1.92, 2.2], "O14": [1.6, 4.61, 2.91], "O15": [4.21, 11.12, 2.87], "O16": [2.88, 2.6, 5.21], "O17": [5.67, 2.54, 5.7], "O18": [8.7, 9.06, 3.64], "O19": [7.42, 6.36, 9.62], "O20": [11.04, 9.71, 8.73], "O21": [11.28, 8.02, 6.42], "O22": [7.31, 3.06, 0.83], "O23": [10.63, 5.05, 0.71], "O24": [3.86, 7.91, 2.62], "O25": [1.41, 9.98, 10.68], "O26": [9.98, 2.4, 0.68], "O27": [8.78, 3.75, 6.61], "O28": [8.49, 0.6, 5.7], "O29": [8.32, 6.71, 6.5], "O30": [1.1, 4.23, 8.65], "O31": [-0.27, 1.74, 9.38], "O32": [0.36, 8.18, 3.08], "O33": [2.91, 9.12, 5.62], "O34": [4.68, 5.31, 4.42], "O35": [1.42, 7.47, 0.61], "O36": [7.16, 11.08, 1.8], "O37": [1.02, 0.93, 3.74], "O38": [6.87, 3.22, 9.31], "O39": [7.2, 8.75, 0.53], "O40": [5.21, 5.1, 7.82], "O41": [10.17, 2.69, 3.69], "O42": [10.24, 11.42, 3.48], "O43": [10.7, 6.84, 9.01], "O44": [4.76, 9.11, 8.6], "O45": [5.89, 11.78, 7.91], "O46": [9.0, 0.25, 9.08], "O47": [8.81, 9.64, 6.3], "O48": [10.35, 11.24, 0.39], "O49": [10.15, 7.96, 0.41], "O50": [6.57, 7.58, 3.22], "O51": [7.8, 4.4, 3.88], "O52": [0.31, 1.78, 6.39], "O53": [4.58, 9.03, 11.45], "O54": [4.51, 3.21, 10.85], "O55": [9.44, 4.22, 9.52], "O56": [1.48, 11.01, 1.97], "O57": [2.05, 7.65, 8.48], "O58": [11.37, 4.82, 5.98], "O59": [4.24, 12.1, 10.81], "O60": [2.87, 5.96, 6.44], "O61": [7.75, 5.72, 1.06], "O62": [5.25, 7.91, 6.1], "O63": [7.92, 9.5, 9.15], "Y64": [11.04, 1.03, 2.0], "Y65": [9.46, 8.31, 7.87], "Y66": [5.46, 9.4, 2.04], "Y67": [8.03, 11.24, 3.84], "Y68": [7.23, 8.31, 5.23], "Y69": [8.01, 11.31, 7.62], "Y70": [7.66, 2.53, 5.04], "Y71": [4.81, 10.2, 6.58], "Y72": [10.77, 3.45, 7.81], "Y73": [10.59, 9.27, 4.7], "Y74": [9.08, 3.98, 2.0], "Y75": [9.42, 5.37, 5.15], "Y76": [1.3, 9.39, 7.14], "Y77": [3.5, 6.97, 0.63], "Y78": [10.61, 0.78, 5.13], "Y79": [6.14, 5.49, 2.93], "Y80": [0.55, 7.94, 10.06], "Y81": [7.42, 4.87, 7.98], "Y82": [0.34, 3.37, 10.84], "Y83": [11.73, 9.68, 1.36], "Y84": [3.05, 3.69, 1.46], "Y85": [4.22, 4.07, 6.13], "Y86": [2.85, 0.4, 1.17], "Y87": [11.43, 11.69, 9.73], "Y88": [4.18, 7.09, 7.9], "Y89": [8.35, 10.78, 11.15], "Y90": [3.31, 4.37, 9.44], "Y91": [0.86, 6.01, 7.26], "Y92": [8.53, 7.68, 1.98], "Y93": [6.23, 4.71, 11.03], "Y94": [2.33, 1.22, 7.0], "Y95": [0.31, 6.13, 2.0], "Y96": [6.3, 8.26, 10.08], "Y97": [3.45, 10.3, 9.93], "Y98": [6.14, 1.29, 1.32], "Y99": [5.28, 1.55, 9.31], "Y100": [3.65, 7.23, 4.65], "Y101": [4.55, 1.22, 4.29], "Y102": [9.39, 6.13, 10.63], "Y103": [8.68, 2.21, 10.31], "Y104": [2.3, 10.75, 4.1], "Ga105": [0.92, 3.1, 4.39]}}, "gap_in_hse06_ev": 5.29, "gap_in_r2scan_ev": 4.3, "levels": [{"charges": "+1/0", "above_valence_edge_in_hse06_ev": 1.47, "below_conduction_edge_in_hse06_ev": 3.83, "above_valence_edge_in_r2scan_ev": 0.72, "notes_on_hse06": ["Here a carrier lies mainly on the film's atoms beyond the defect's first neighbours at charge +1, in a trap that the film has anyway or that the defect made."]}, {"charges": "0/−1", "above_valence_edge_in_hse06_ev": 4.31, "below_conduction_edge_in_hse06_ev": 0.98, "above_valence_edge_in_r2scan_ev": 3.31}, {"charges": "−1/−2", "above_valence_edge_in_hse06_ev": 3.03, "below_conduction_edge_in_hse06_ev": 2.26, "above_valence_edge_in_r2scan_ev": 2.39}, {"charges": "0/−2", "above_valence_edge_in_hse06_ev": 3.67, "below_conduction_edge_in_hse06_ev": 1.62, "above_valence_edge_in_r2scan_ev": 2.85}], "vertical_levels": [{"from_charge": "−1", "to_charge": "0", "above_valence_edge_in_hse06_ev": 1.7, "below_conduction_edge_in_hse06_ev": 3.59}, {"from_charge": "−1", "to_charge": "−2", "above_valence_edge_in_hse06_ev": 4.68, "below_conduction_edge_in_hse06_ev": 0.61}, {"from_charge": "−2", "to_charge": "−1", "above_valence_edge_in_hse06_ev": 1.56, "below_conduction_edge_in_hse06_ev": 3.73}], "u_by_charge_in_hse06_ev": {"−1": -1.28}, "states_in_hse06": [{"charge": "+1", "unpaired_electrons": 1, "carriers": "some trapped elsewhere in the film", "lowest_of_the_charges_tried_at_fermi_levels": "below 1.47 eV", "formation_energy_in_r2scan_ev": 4.04, "correction_included_in_hse06_ev": -0.03, "bonds_of_the_added_Ga": "O at 1.86, O at 1.87, O at 1.89, O at 1.92 Å", "atoms_with_most_spin": [{"atom": "O41", "spin": 0.54, "from_the_added_atom_angstrom": 3.4, "bonds": "Y at 2.38, Y at 2.40, Y at 2.44, Y at 2.56 Å"}, {"atom": "O37", "spin": 0.46, "from_the_added_atom_angstrom": 1.9, "bonds": "Ga at 1.89, Y at 2.25, Y at 2.36 Å"}], "other_minima": [{"uncorrected_energy_over_this_in_hse06_ev": 1.37, "unpaired_electrons": 1, "carriers": "on or beside the defect"}], "unpaired_electrons_tried_in_either_method": [1], "starts": {"HSE06": 3, "r²SCAN": 12}, "largest_force_ev_per_angstrom": 0.035, "relaxed_positions_of_atoms_that_moved_over_0.15_angstrom": {"O3": [4.54, 5.3, 1.4], "O5": [1.25, 1.95, 0.85], "O7": [6.97, 0.89, 10.8], "O9": [6.32, 10.25, 4.99], "O11": [0.66, 10.51, 5.33], "O12": [2.02, 4.73, 11.2], "O16": [2.66, 2.66, 5.18], "O22": [6.88, 3.37, 1.31], "O24": [3.65, 8.36, 2.87], "O26": [9.71, 2.43, 0.66], "O31": [-0.42, 1.76, 9.46], "O33": [3.04, 8.96, 5.76], "O37": [0.33, 1.9, 3.73], "O41": [9.65, 2.36, 3.56], "O50": [6.42, 7.46, 3.23], "O52": [0.2, 1.35, 6.74], "O56": [1.42, 11.11, 2.21], "O58": [11.53, 4.65, 5.8], "O62": [5.4, 7.84, 6.23], "Y64": [10.85, 1.08, 1.95], "Y66": [5.56, 9.49, 2.11], "Y77": [3.54, 7.14, 0.73], "Y79": [6.15, 5.28, 2.88], "Y100": [3.93, 7.16, 4.71], "Y103": [8.72, 2.21, 10.16], "Y104": [2.58, 10.19, 3.94], "Ga105": [1.15, 3.46, 4.42]}}, {"charge": "0", "unpaired_electrons": 0, "lowest_of_the_charges_tried_at_fermi_levels": "above 1.47 eV and below 3.67 eV", "formation_energy_in_r2scan_ev": 4.76, "bonds_of_the_added_Ga": "O at 1.84, O at 1.88, O at 1.89, O at 1.97 Å", "other_minima": [{"uncorrected_energy_over_this_in_hse06_ev": 0.19, "unpaired_electrons": 0}], "unpaired_electrons_tried_in_either_method": [0], "starts": {"HSE06": 2, "r²SCAN": 12}, "largest_force_ev_per_angstrom": 0.025, "relaxed_positions_of_atoms_that_moved_over_0.15_angstrom": {"O1": [6.49, 1.23, 3.49], "O3": [4.54, 5.3, 1.41], "O5": [1.26, 2.0, 0.81], "O6": [9.99, 6.74, 3.5], "O7": [6.97, 0.92, 10.78], "O9": [6.49, 10.4, 5.27], "O11": [0.6, 10.42, 5.31], "O12": [1.99, 4.75, 11.17], "O13": [3.97, 1.94, 2.2], "O16": [2.7, 2.69, 5.22], "O18": [8.56, 9.16, 3.59], "O22": [6.82, 3.36, 1.31], "O23": [10.53, 5.02, 0.89], "O24": [3.69, 8.27, 2.81], "O26": [9.74, 2.4, 0.56], "O32": [0.7, 8.44, 3.09], "O33": [3.03, 8.94, 5.71], "O34": [4.8, 5.18, 4.44], "O37": [0.47, 1.78, 3.71], "O41": [9.29, 2.1, 3.35], "O42": [10.3, 11.25, 3.4], "O49": [10.22, 7.92, 0.59], "O50": [6.41, 7.49, 3.27], "O51": [7.98, 4.54, 3.93], "O52": [0.18, 1.34, 6.69], "O56": [1.38, 11.14, 2.12], "O58": [11.54, 4.61, 5.78], "O62": [5.4, 7.89, 6.22], "Y64": [10.85, 1.13, 1.99], "Y73": [10.58, 9.15, 4.59], "Y74": [8.88, 3.82, 1.96], "Y77": [3.53, 7.13, 0.73], "Y79": [6.18, 5.3, 2.87], "Y83": [11.66, 9.81, 1.35], "Y93": [6.08, 4.79, 11.03], "Y100": [4.0, 7.16, 4.69], "Y103": [8.72, 2.17, 10.09], "Y104": [2.41, 10.01, 3.81], "Ga105": [1.16, 3.35, 4.38]}}, {"charge": "−1", "unpaired_electrons": 1, "carriers": "on or beside the defect", "formation_energy_in_r2scan_ev": 8.06, "correction_included_in_hse06_ev": 0.19, "bonds_of_the_added_Ga": "O at 1.85, O at 1.86, O at 2.04 Å", "atoms_with_most_spin": [{"atom": "Ga105", "spin": 0.56}, {"atom": "O37", "spin": 0.11, "from_the_added_atom_angstrom": 1.8, "bonds": "Ga at 1.85, Y at 2.24, Y at 2.26 Å"}], "unpaired_electrons_tried_in_either_method": [1], "starts": {"HSE06": 3, "r²SCAN": 20}, "largest_force_ev_per_angstrom": 0.007, "relaxed_positions_of_atoms_that_moved_over_0.15_angstrom": {"O6": [10.07, 6.68, 3.46], "O8": [3.57, 11.62, 5.67], "O11": [0.63, 10.39, 5.37], "O14": [2.25, 5.6, 2.61], "O17": [5.7, 2.6, 5.56], "O23": [10.61, 4.97, 0.86], "O24": [3.75, 8.26, 2.85], "O26": [9.97, 2.33, 0.52], "O31": [-0.02, 1.69, 9.26], "O32": [0.84, 8.36, 3.21], "O33": [3.04, 8.75, 5.77], "O37": [0.89, 1.12, 3.6], "O41": [9.64, 2.19, 3.43], "O42": [10.37, 11.22, 3.38], "O44": [4.62, 9.16, 8.73], "O49": [10.24, 7.87, 0.57], "O51": [7.95, 4.46, 3.85], "O52": [0.39, 1.75, 6.24], "O58": [11.27, 4.87, 6.22], "O62": [5.68, 8.1, 6.57], "Y73": [10.65, 9.08, 4.63], "Y74": [9.0, 3.77, 1.92], "Y77": [3.46, 6.96, 0.79], "Y78": [10.7, 0.62, 5.0], "Y88": [4.13, 7.16, 7.71], "Y100": [3.02, 6.82, 4.33], "Y104": [2.53, 10.12, 3.93], "Ga105": [1.16, 2.66, 4.59]}}, {"charge": "−2", "unpaired_electrons": 0, "carriers": "on or beside the defect", "lowest_of_the_charges_tried_at_fermi_levels": "above 3.67 eV", "formation_energy_in_r2scan_ev": 10.45, "correction_included_in_hse06_ev": 0.5, "bonds_of_the_added_Ga": "O at 1.87, O at 1.94, Y at 3.06 Å", "other_minima": [{"uncorrected_energy_over_this_in_hse06_ev": 0.28, "unpaired_electrons": 0}], "unpaired_electrons_tried_in_either_method": [0, 2], "starts": {"HSE06": 3, "r²SCAN": 38}, "largest_force_ev_per_angstrom": 0.021, "relaxed_positions_of_atoms_that_moved_over_0.15_angstrom": {"O6": [10.07, 6.68, 3.47], "O8": [3.59, 11.57, 5.49], "O10": [2.57, 10.96, 8.06], "O11": [0.61, 10.37, 5.33], "O14": [2.36, 5.84, 2.53], "O15": [4.31, 11.2, 2.75], "O16": [2.93, 2.44, 5.2], "O23": [10.62, 5.04, 0.87], "O24": [3.76, 8.36, 2.85], "O25": [1.35, 10.15, 10.61], "O31": [-0.39, 1.74, 9.54], "O32": [0.74, 8.42, 3.08], "O33": [2.97, 8.77, 5.66], "O35": [1.47, 7.67, 0.5], "O37": [0.91, 1.1, 3.78], "O41": [9.71, 2.3, 3.55], "O42": [10.35, 11.29, 3.39], "O48": [10.25, 11.19, 0.26], "O49": [10.26, 7.91, 0.55], "O51": [7.95, 4.51, 3.9], "O52": [0.23, 1.27, 6.81], "O58": [11.29, 4.79, 6.26], "O60": [2.81, 5.82, 6.46], "O62": [5.52, 8.03, 6.39], "Y73": [10.64, 9.1, 4.6], "Y74": [9.02, 3.84, 1.98], "Y75": [9.56, 5.43, 5.23], "Y77": [3.46, 6.98, 0.79], "Y78": [10.73, 0.67, 5.12], "Y83": [11.73, 9.84, 1.33], "Y84": [3.05, 3.85, 1.55], "Y87": [11.3, 11.75, 9.64], "Y94": [2.38, 1.06, 6.88], "Y95": [0.33, 6.35, 1.93], "Y100": [3.16, 6.88, 4.35], "Y101": [4.62, 1.09, 4.26], "Y104": [2.54, 10.2, 3.88], "Ga105": [1.48, 2.88, 3.98]}}]}